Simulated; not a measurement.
{"material": "amorphous Al₅₇Si₃₁Mg₁₂ oxide", "family": "silicate glasses and oxynitrides", "design": {"base": "Al", "second": "Si", "second_percent": 31, "third": "Mg", "third_percent": 12, "fourth": null, "fourth_percent": 0, "nitrogen": 0}, "nominal_atomic_percent": {"Al": 21.97, "Mg": 4.62, "O": 61.46, "Si": 11.95}, "method": "One cell of this glass, which learned potentials quenched from the melt and DFT then relaxed. One cell's values scatter about the glass's. Springs kept the hot anions from pairing. So fast a quench leaves more disorder than a real glass has, and the composition may really crystallise or unmix. VASP then calculated the cells in r²SCAN+rVV10 at one k-point, without spin. A cell counts as relaxed if no force is over 0.15 eV/Å. A learned potential proposes how the ions follow a strain or a field, and directions in which it slides are pinned. That can leave one cell's modulus a fifth too high. The moduli are Voigt's averages, an upper bound. Neighbours are counted within 1.32 times the cation's usual distance to its three nearest anions, and their means are over the cations. The mean bond length averages each kind of bond's median. The formation energy is from the elements' crystals and molecules, whose runs had their own cutoff and k-meshes, with no correction. The electrons' responses are plain r²SCAN's. The spectrum is of independent electrons on a finer mesh, with the empty bands raised by HSE06's shift. Tauc's line is fitted where α is 30,000 to 200,000 per cm, and no gap is given where it ends well below the cells' lowest transitions. The index is at 633 nm, from ε∞ in a finite field, with that spectrum's dispersion.", "check_against_measurements": {"summary": "Against measurements on dense films and bulk glasses of oxides and oxynitrides, this method's mean error, and its root-mean-square error in a change, were: density 1% low and 5% (45 cases); Young's modulus 18% low and 21% (29 cases); index 1% high and 3% (34 cases); dielectric constant κ 3% low and 37% (76 cases); Tauc gap 13% low and 23% (31 cases, and 1 with no value). Over amorphous materials of all sorts, they were 1% high and 2% for 50 bond lengths, and 1% high and 13% for 53 coordination numbers. No formation energy or thermal conductivity was compared.", "properties": {"density": {"bar": "met", "least_change_taken_as_resolved": "12%"}, "Young's modulus": {"bar": "missed, with an error in a change of 21% (23% among films), against a bar of 11% and 64% for predicting no change", "least_change_taken_as_resolved": "26%"}, "refractive index": {"bar": "missed, with an error in a change of 4.1% among films, against a bar of 3.5% and 19% for predicting no change", "least_change_taken_as_resolved": "7%"}, "dielectric constant κ": {"bar": "missed, with an error in a change of 37% (45% among films), against a bar of 15% and 90% for predicting no change", "least_change_taken_as_resolved": "57%"}, "Tauc gap": {"bar": "missed, with an error in a change of 23%, against a bar of 9% and 39% for predicting no change", "least_change_taken_as_resolved": "26%"}, "mean bond length": {"bar": "missed, with an error in a change of 2.7% among films, against a bar of 2% and 22% for predicting no change", "least_change_taken_as_resolved": "4%"}, "mean coordination number": {"bar": "missed, with an error in a change of 13% (15% among films), against a bar of 10% and 69% for predicting no change", "least_change_taken_as_resolved": "17%"}}}, "atoms_in_the_cell": {"Al": 22, "Mg": 5, "O": 62, "Si": 12}, "density_g_per_cm3": 2.651, "youngs_modulus_gpa": 96.261, "mean_coordination": 4.256, "mean_bond_length_angstrom": 1.78, "formation_energy_ev_per_atom": -3.085, "static_dielectric_constant": 5.959, "refractive_index": 1.573, "tauc_gap_ev": 5.651, "bulk_modulus_gpa": 70.171, "shear_modulus_gpa": 37.857, "electronic_dielectric_constant": 2.441, "hse06_gap_between_levels_at_gamma_ev": 5.244, "failures": [], "structure_from_the_learned_potential": {"cubic_cell_side_angstrom": 10.84, "positions_angstrom": {"Al": [[2.094, 4.182, 4.272], [4.049, 3.395, 10.303], [3.942, 0.673, 6.786], [8.002, 3.819, 9.533], [10.225, 6.409, 9.193], [9.175, 7.382, 3.445], [0.62, 6.295, 4.376], [6.223, 4.281, 1.281], [9.579, 5.849, 6.298], [7.816, 3.712, 6.563], [6.788, 6.698, 5.279], [4.463, 2.968, 2.629], [4.805, 0.598, 9.68], [1.044, 9.024, 2.648], [10.445, 3.609, 2.6], [1.148, 4.448, 10.683], [3.771, 6.262, 5.718], [10.556, 3.519, 8.228], [7.666, 7.477, 7.974], [7.344, 10.147, 9.708], [9.846, 0.958, 9.816], [9.182, 5.411, 0.581]], "Mg": [[4.786, 3.197, 5.687], [1.966, 1.226, 9.572], [1.353, 7.503, 7.405], [4.113, 6.106, 0.309], [8.558, 10.546, 2.629]], "O": [[8.51, 6.613, 1.734], [4.301, 9.667, 1.904], [3.72, 3.588, 4.035], [7.318, 7.115, 3.653], [9.41, 2.676, 9.344], [3.049, 7.708, 6.43], [10.751, 0.132, 8.51], [5.173, 6.588, 4.877], [5.782, 10.209, 10.625], [6.906, 3.245, 5.066], [3.735, 10.168, 5.766], [0.578, 0.852, 6.003], [6.139, 6.62, 8.109], [1.966, 8.952, 4.187], [4.622, 4.932, 9.549], [10.451, 10.256, 2.223], [10.438, 6.709, 0.155], [8.022, 2.004, 7.107], [1.081, 2.475, 7.938], [7.525, 8.099, 6.213], [1.917, 10.789, 2.147], [4.084, 1.357, 2.452], [6.228, 3.252, 2.684], [0.296, 2.022, 2.555], [10.508, 4.216, 0.9], [8.514, 0.219, 10.589], [0.477, 6.339, 6.196], [9.367, 6.934, 7.745], [4.498, 4.883, 6.867], [4.505, 7.875, 10.79], [9.544, 4.151, 6.968], [6.627, 8.538, 1.54], [8.767, 5.429, 9.682], [2.097, 5.925, 0.273], [9.618, 9.735, 6.454], [6.774, 4.049, 8.199], [7.25, 10.63, 5.864], [2.443, 5.85, 4.653], [0.762, 4.753, 3.263], [3.032, 2.043, 6.21], [0.081, 7.598, 3.157], [9.599, 6.12, 4.544], [1.321, 9.395, 6.786], [1.059, 3.391, 5.409], [8.701, 9.13, 4.051], [5.449, 1.535, 6.524], [5.91, 5.989, 1.524], [2.316, 3.171, 10.36], [0.407, 4.877, 9.11], [1.541, 8.443, 1.03], [6.478, 0.223, 8.429], [7.823, 8.617, 9.207], [0.406, 1.004, 0.106], [7.703, 5.501, 6.154], [7.667, 4.034, 0.419], [8.805, 3.672, 3.173], [0.96, 7.519, 9.258], [3.368, 0.497, 0.051], [4.429, 3.986, 1.129], [3.533, 0.504, 8.45], [7.792, 1.226, 3.358], [5.254, 2.247, 9.978]], "Si": [[0.496, 0.697, 1.711], [5.498, 5.168, 8.168], [7.547, 2.76, 3.625], [6.877, 0.911, 6.986], [0.098, 10.488, 6.982], [3.459, 0.171, 1.622], [1.438, 2.192, 6.363], [6.963, 7.056, 2.083], [5.226, 8.996, 0.754], [8.282, 9.438, 5.605], [1.147, 7.282, 0.046], [2.578, 9.099, 5.649]]}}, "structure_relaxed_by_dft": {"cubic_cell_side_angstrom": 10.858, "positions_angstrom": {"Al": [[2.092, 4.195, 4.281], [4.062, 3.406, 10.323], [3.951, 0.675, 6.803], [8.019, 3.823, 9.553], [10.24, 6.417, 9.205], [9.194, 7.399, 3.448], [0.617, 6.312, 4.388], [6.245, 4.278, 1.288], [9.594, 5.857, 6.308], [7.831, 3.723, 6.571], [6.804, 6.706, 5.284], [4.47, 2.978, 2.639], [4.818, 0.601, 9.702], [1.045, 9.046, 2.656], [10.461, 3.623, 2.598], [1.149, 4.454, 10.698], [3.78, 6.277, 5.73], [10.573, 3.526, 8.243], [7.683, 7.496, 7.981], [7.355, 10.169, 9.732], [9.862, 0.956, 9.832], [9.199, 5.422, 0.579]], "Mg": [[4.779, 3.197, 5.707], [1.989, 1.245, 9.599], [1.368, 7.514, 7.425], [4.111, 6.097, 0.348], [8.581, 10.57, 2.634]], "O": [[8.531, 6.63, 1.73], [4.311, 9.688, 1.905], [3.72, 3.6, 4.044], [7.331, 7.116, 3.656], [9.43, 2.68, 9.361], [3.056, 7.723, 6.435], [10.734, 0.122, 8.513], [5.183, 6.611, 4.89], [5.783, 10.209, 10.63], [6.922, 3.25, 5.076], [3.737, 10.19, 5.785], [0.578, 0.852, 6.015], [6.159, 6.635, 8.123], [1.97, 8.982, 4.194], [4.636, 4.944, 9.568], [10.472, 10.28, 2.225], [10.451, 6.72, 0.15], [8.034, 2.015, 7.115], [1.078, 2.477, 7.952], [7.548, 8.102, 6.216], [1.92, 10.808, 2.142], [4.088, 1.366, 2.458], [6.237, 3.249, 2.692], [0.306, 2.039, 2.538], [10.53, 4.231, 0.898], [8.529, 0.219, 10.617], [0.478, 6.354, 6.209], [9.377, 6.937, 7.758], [4.506, 4.903, 6.879], [4.502, 7.866, 10.827], [9.563, 4.158, 6.979], [6.633, 8.543, 1.535], [8.787, 5.432, 9.696], [2.092, 5.931, 0.275], [9.643, 9.737, 6.439], [6.791, 4.062, 8.212], [7.266, 10.642, 5.89], [2.445, 5.86, 4.673], [0.756, 4.767, 3.277], [3.038, 2.045, 6.233], [0.083, 7.623, 3.176], [9.614, 6.14, 4.556], [1.325, 9.412, 6.801], [1.06, 3.392, 5.414], [8.702, 9.145, 4.047], [5.459, 1.535, 6.533], [5.932, 5.983, 1.535], [2.326, 3.181, 10.381], [0.408, 4.884, 9.125], [1.535, 8.457, 1.042], [6.497, 0.237, 8.454], [7.837, 8.644, 9.21], [0.413, 0.995, 0.093], [7.717, 5.506, 6.156], [7.686, 4.042, 0.421], [8.817, 3.686, 3.166], [0.962, 7.531, 9.276], [3.382, 0.501, 0.053], [4.443, 3.993, 1.132], [3.547, 0.511, 8.468], [7.817, 1.232, 3.37], [5.264, 2.253, 9.996]], "Si": [[0.5, 0.701, 1.705], [5.511, 5.183, 8.185], [7.563, 2.768, 3.633], [6.889, 0.916, 7.003], [0.092, 10.499, 6.987], [3.466, 0.175, 1.628], [1.439, 2.195, 6.374], [6.979, 7.064, 2.085], [5.229, 9.002, 0.754], [8.292, 9.45, 5.607], [1.143, 7.296, 0.05], [2.582, 9.118, 5.659]]}}, "run_times": ["melt and quench on the learned potential PET-MAD-S 1.6 (with VASP's single points, to correct its pressure), 6 runs (99 to 101 atoms): 5,948 to 7,640 s each on 4 vCPUs (AMD EPYC).", "r²SCAN+rVV10 relaxation in VASP, 6 runs (99 to 101 atoms): 279 to 1,954 s each on 16 vCPUs (AMD EPYC, Intel Xeon).", "r²SCAN response to a field in VASP, 4 runs (99 to 101 atoms): 771 to 1,138 s each on 16 vCPUs (AMD EPYC, Intel Xeon).", "r²SCAN+rVV10 force constants in VASP, 4 runs (99 to 101 atoms): 491 to 721 s each on 16 vCPUs (AMD EPYC).", "r²SCAN+rVV10 elastic constants in VASP, 6 runs (99 to 101 atoms): 692 to 855 s each on 16 vCPUs (AMD EPYC, Intel Xeon).", "HSE06 levels in VASP, 4 runs (99 to 101 atoms): 109 to 119 s each on 16 vCPUs (AMD EPYC).", "r²SCAN optical spectrum in VASP, 4 runs (99 to 101 atoms): 371 to 500 s each on 16 vCPUs (AMD EPYC)."]}